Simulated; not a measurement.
{"material": "amorphous Si₆₆Ca₂₂Y₁₂ oxide", "family": "silicate glasses and oxynitrides", "design": {"base": "Si", "second": "Ca", "second_percent": 22, "third": "Y", "third_percent": 12, "fourth": null, "fourth_percent": 0, "nitrogen": 0}, "nominal_atomic_percent": {"Ca": 8.09, "O": 63.24, "Si": 24.26, "Y": 4.41}, "method": "One cell of this glass, which learned potentials quenched from the melt and DFT then relaxed. One cell's values scatter about the glass's. Springs kept the hot anions from pairing. So fast a quench leaves more disorder than a real glass has, and the composition may really crystallise or unmix. VASP then calculated the cells in r²SCAN+rVV10 at one k-point, without spin. A cell counts as relaxed if no force is over 0.15 eV/Å. A learned potential proposes how the ions follow a strain or a field, and directions in which it slides are pinned. That can leave one cell's modulus a fifth too high. The moduli are Voigt's averages, an upper bound. Neighbours are counted within 1.32 times the cation's usual distance to its three nearest anions, and their means are over the cations. The mean bond length averages each kind of bond's median. The formation energy is from the elements' crystals and molecules, whose runs had their own cutoff and k-meshes, with no correction. The electrons' responses are plain r²SCAN's. The spectrum is of independent electrons on a finer mesh, with the empty bands raised by HSE06's shift. Tauc's line is fitted where α is 30,000 to 200,000 per cm, and no gap is given where it ends well below the cells' lowest transitions. The index is at 633 nm, from ε∞ in a finite field, with that spectrum's dispersion.", "check_against_measurements": {"summary": "Against measurements on dense films and bulk glasses of oxides and oxynitrides, this method's mean error, and its root-mean-square error in a change, were: density 1% low and 5% (45 cases); Young's modulus 18% low and 21% (29 cases); index 1% high and 3% (34 cases); dielectric constant κ 3% low and 37% (76 cases); Tauc gap 13% low and 23% (31 cases, and 1 with no value). Over amorphous materials of all sorts, they were 1% high and 2% for 50 bond lengths, and 1% high and 13% for 53 coordination numbers. No formation energy or thermal conductivity was compared.", "properties": {"density": {"bar": "met", "least_change_taken_as_resolved": "12%"}, "Young's modulus": {"bar": "missed, with an error in a change of 21% (23% among films), against a bar of 11% and 64% for predicting no change", "least_change_taken_as_resolved": "26%"}, "refractive index": {"bar": "missed, with an error in a change of 4.1% among films, against a bar of 3.5% and 19% for predicting no change", "least_change_taken_as_resolved": "7%"}, "dielectric constant κ": {"bar": "missed, with an error in a change of 37% (45% among films), against a bar of 15% and 90% for predicting no change", "least_change_taken_as_resolved": "57%"}, "Tauc gap": {"bar": "missed, with an error in a change of 23%, against a bar of 9% and 39% for predicting no change", "least_change_taken_as_resolved": "26%"}, "mean bond length": {"bar": "missed, with an error in a change of 2.7% among films, against a bar of 2% and 22% for predicting no change", "least_change_taken_as_resolved": "4%"}, "mean coordination number": {"bar": "missed, with an error in a change of 13% (15% among films), against a bar of 10% and 69% for predicting no change", "least_change_taken_as_resolved": "17%"}}}, "atoms_in_the_cell": {"Ca": 8, "O": 62, "Si": 24, "Y": 4}, "density_g_per_cm3": 2.876, "youngs_modulus_gpa": 72.069, "mean_coordination": 4.667, "mean_bond_length_angstrom": 1.939, "formation_energy_ev_per_atom": -3.185, "static_dielectric_constant": 6.906, "refractive_index": 1.606, "tauc_gap_ev": 6.706, "bulk_modulus_gpa": 48.033, "shear_modulus_gpa": 28.829, "electronic_dielectric_constant": 2.543, "hse06_gap_between_levels_at_gamma_ev": 5.751, "failures": [], "structure_from_the_learned_potential": {"cubic_cell_side_angstrom": 11.124, "positions_angstrom": {"Ca": [[4.866, 1.332, 6.616], [2.429, 8.945, 7.329], [1.434, 5.846, 9.36], [4.873, 10.416, 1.27], [0.422, 2.961, 10.889], [6.999, 6.83, 0.778], [0.497, 9.222, 3.926], [1.26, 10.81, 1.058]], "O": [[4.592, 7.677, 3.945], [3.278, 5.069, 7.595], [1.788, 3.589, 9.101], [9.723, 8.457, 7.916], [7.947, 0.127, 1.436], [7.062, 8.622, 8.287], [7.134, 4.386, 1.502], [2.072, 5.85, 0.479], [2.189, 7.911, 9.398], [9.358, 2.94, 1.003], [1.196, 2.249, 4.086], [0.444, 9.306, 6.186], [9.195, 6.927, 1.663], [8.385, 3.862, 3.746], [3.295, 3.354, 3.008], [4.29, 7.123, 11.054], [6.818, 8.652, 4.782], [4.414, 9.118, 9.351], [0.098, 8.565, 1.588], [4.728, 1.549, 1.682], [9.182, 9.38, 2.926], [6.967, 2.409, 10.848], [9.072, 10.189, 5.98], [6.501, 10.183, 10.624], [3.949, 5.463, 5.047], [2.32, 10.434, 3.488], [8.858, 9.164, 0.301], [6.221, 5.598, 3.586], [8.606, 7.015, 9.82], [0.176, 0.768, 10.42], [10.629, 10.893, 8.032], [0.608, 4.037, 2.393], [4.249, 7.511, 6.862], [3.944, 5.855, 2.299], [4.355, 4.507, 0.063], [5.869, 3.044, 3.565], [1.694, 1.934, 1.398], [10.979, 2.378, 6.197], [4.285, 2.715, 8.425], [10.397, 6.194, 5.96], [1.89, 6.759, 6.268], [2.971, 9.367, 0.476], [1.084, 4.531, 5.249], [6.291, 8.505, 2.027], [4.957, 10.125, 3.515], [8.151, 6.442, 7.3], [3.727, 10.34, 5.893], [8.302, 4.578, 10.321], [8.497, 0.696, 3.978], [10.248, 5.481, 8.493], [9.931, 2.192, 8.65], [10.456, 0.476, 2.408], [4.075, 1.251, 4.303], [10.743, 5.438, 10.89], [4.365, 0.402, 10.371], [6.54, 0.086, 5.694], [8.76, 0.167, 9.896], [2.477, 2.72, 6.565], [5.641, 10.991, 8.078], [8.517, 1.554, 6.469], [9.042, 3.998, 6.807], [0.725, 6.861, 3.879]], "Si": [[10.248, 9.697, 6.999], [9.597, 8.475, 1.589], [8.084, 0.291, 5.546], [10.186, 0.669, 9.302], [8.016, 10.521, 11.086], [4.53, 2.265, 3.08], [3.365, 8.378, 10.407], [3.654, 10.745, 4.314], [7.962, 3.456, 0.362], [3.472, 6.201, 6.429], [4.663, 6.096, 3.715], [2.954, 3.489, 8.006], [5.261, 10.511, 9.527], [1.223, 2.961, 5.566], [5.827, 8.698, 3.551], [9.439, 5.524, 7.053], [9.624, 2.52, 7.084], [8.329, 7.722, 8.329], [1.787, 2.914, 2.645], [9.468, 5.623, 9.953], [8.999, 10.979, 2.663], [3.667, 5.786, 0.693], [6.95, 4.199, 3.148], [0.74, 6.113, 5.283]], "Y": [[9.982, 2.642, 3.059], [5.816, 9.191, 6.619], [4.856, 2.489, 10.684], [0.337, 6.214, 1.753]]}}, "structure_relaxed_by_dft": {"cubic_cell_side_angstrom": 11.059, "positions_angstrom": {"Ca": [[4.884, 1.38, 6.575], [2.399, 8.914, 7.282], [1.384, 5.815, 9.247], [4.835, 10.347, 1.286], [0.423, 2.956, 10.856], [6.937, 6.759, 0.777], [0.484, 9.195, 3.878], [1.28, 10.753, 1.038]], "O": [[4.57, 7.657, 3.949], [3.258, 5.029, 7.572], [1.765, 3.552, 9.067], [9.662, 8.411, 7.902], [7.924, 0.151, 1.416], [7.006, 8.614, 8.289], [7.097, 4.307, 1.493], [2.065, 5.781, 0.399], [2.15, 7.866, 9.324], [9.314, 2.881, 1.019], [1.233, 2.219, 4.049], [0.437, 9.219, 6.127], [9.136, 6.86, 1.638], [8.385, 3.9, 3.745], [3.33, 3.366, 3.001], [4.281, 7.086, 10.956], [6.819, 8.585, 4.782], [4.357, 9.09, 9.249], [0.09, 8.519, 1.548], [4.762, 1.532, 1.707], [9.115, 9.317, 2.901], [6.931, 2.313, 10.776], [9.01, 10.119, 5.944], [6.429, 10.149, 10.57], [3.918, 5.424, 5.022], [2.324, 10.382, 3.454], [8.774, 9.1, 0.278], [6.162, 5.581, 3.507], [8.523, 6.944, 9.778], [0.182, 0.761, 10.367], [10.604, 10.838, 7.963], [0.638, 4.013, 2.362], [4.231, 7.465, 6.845], [3.836, 5.888, 2.292], [4.419, 4.49, 0.119], [5.889, 3.017, 3.618], [1.77, 1.93, 1.362], [10.872, 2.34, 6.107], [4.276, 2.697, 8.393], [10.304, 6.186, 5.897], [1.864, 6.712, 6.258], [2.952, 9.29, 0.479], [1.053, 4.497, 5.227], [6.269, 8.457, 2.019], [4.961, 10.083, 3.52], [8.054, 6.429, 7.252], [3.697, 10.284, 5.885], [8.248, 4.487, 10.242], [8.458, 0.709, 3.958], [10.162, 5.447, 8.42], [9.882, 2.199, 8.596], [10.436, 0.466, 2.424], [4.054, 1.262, 4.315], [10.676, 5.374, 10.819], [4.27, 0.397, 10.331], [6.474, 0.074, 5.631], [8.705, 0.152, 9.795], [2.448, 2.68, 6.544], [5.61, 10.982, 8.036], [8.418, 1.534, 6.466], [8.951, 3.982, 6.74], [0.748, 6.831, 3.839]], "Si": [[10.191, 9.628, 6.956], [9.523, 8.414, 1.559], [8.021, 0.284, 5.51], [10.139, 0.669, 9.235], [7.954, 10.474, 11.002], [4.55, 2.26, 3.098], [3.338, 8.326, 10.32], [3.643, 10.691, 4.307], [7.917, 3.373, 0.359], [3.45, 6.16, 6.409], [4.608, 6.079, 3.688], [2.933, 3.451, 7.977], [5.199, 10.48, 9.469], [1.208, 2.925, 5.527], [5.827, 8.652, 3.552], [9.343, 5.512, 6.984], [9.539, 2.51, 7.033], [8.257, 7.69, 8.307], [1.83, 2.902, 2.619], [9.394, 5.556, 9.891], [8.962, 10.92, 2.645], [3.652, 5.758, 0.674], [6.937, 4.182, 3.143], [0.724, 6.088, 5.247]], "Y": [[9.954, 2.634, 3.079], [5.768, 9.146, 6.604], [4.817, 2.467, 10.644], [0.366, 6.188, 1.717]]}}, "run_times": ["melt and quench on the learned potential PET-MAD-S 1.6 (with VASP's single points, to correct its pressure), 6 runs (98 to 103 atoms): 5,369 to 6,405 s each on 4 vCPUs (AMD EPYC).", "r²SCAN+rVV10 relaxation in VASP, 6 runs (98 to 103 atoms): 459 to 944 s each on 16 vCPUs (AMD EPYC, Intel Xeon).", "r²SCAN response to a field in VASP, 4 runs (98 to 103 atoms): 1,515 to 1,819 s each on 16 vCPUs (AMD EPYC, Intel Xeon).", "r²SCAN+rVV10 force constants in VASP, 4 runs (98 to 103 atoms): 532 to 667 s each on 16 vCPUs (AMD EPYC, Intel Xeon).", "r²SCAN+rVV10 elastic constants in VASP, 6 runs (98 to 103 atoms): 644 to 1,297 s each on 16 vCPUs (AMD EPYC, Intel Xeon).", "HSE06 levels in VASP, 4 runs (98 to 103 atoms): 202 to 389 s each on 16 vCPUs (AMD EPYC, Intel Xeon).", "r²SCAN optical spectrum in VASP, 4 runs (98 to 103 atoms): 505 to 735 s each on 16 vCPUs (AMD EPYC).", "r²SCAN response to a field in VASP (again, by damped steps, as the Born charges had missed their sum rule) (103 atoms): 2,616 s on 16 vCPUs (AMD EPYC)."]}